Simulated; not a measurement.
{"formula": "C11H11BrN2O2S", "space_group": "P-1", "property": "Bader charges", "method": {"name": "r²SCAN+rVV10, with Bader's analysis of the density", "program": "our DFT code", "known_error": "In our tests on over 100 crystals, our DFT code's and VASP's mean charges of an element differed by 0.01 e in the median, and by about 0.3 e at most, in perchlorates, where our DFT code's match a calculation with all the electrons."}, "notes": ["Sites are numbered by element in the order of the structure's list, and are given only where an element's atoms differ by 0.05 e or more.", "A Bader charge is not an oxidation state: in a salt it's usually smaller, and in an alloy it also counts how the atoms share the space.", "Our own script averages the atoms' charges, and gives any maximum of the density on a bond between two like atoms of a non-metal or metalloid to those atoms.", "The remaining notes are on the crystal's structure and ground state.", "In a crystal of molecules, the gap in r²SCAN+rVV10 was typically 35 to 45% narrower than by G₀W₀ in our tests."], "structure": {"cell": {"a": 7.361, "b": 7.947, "c": 10.526, "alpha": 86.7, "beta": 78.12, "gamma": 86.22}, "sites": [["C", "2i", 0.0054, 0.1699, 0.2265], ["C", "2i", 0.1363, 0.1286, 0.1192], ["C", "2i", 0.1606, 0.7164, 0.7697], ["C", "2i", 0.1899, 0.9917, 0.3225], ["C", "2i", 0.2004, 0.5884, 0.6796], ["C", "2i", 0.2229, 0.5664, 0.1931], ["C", "2i", 0.2821, 0.7366, 0.8518], ["C", "2i", 0.2798, 0.3109, 0.5171], ["C", "2i", 0.3572, 0.4809, 0.6751], ["C", "2i", 0.4431, 0.6322, 0.8451], ["C", "2i", 0.481, 0.5044, 0.7578], ["H", "2i", 0.1067, 0.655, 0.2278], ["H", "2i", 0.1066, 0.5743, 0.6147], ["H", "2i", 0.1495, 0.2706, 0.5783], ["H", "2i", 0.1596, 0.8969, 0.5064], ["H", "2i", 0.1827, 0.4369, 0.2176], ["H", "2i", 0.2535, 0.837, 0.9196], ["H", "2i", 0.252, 0.4191, 0.4536], ["H", "2i", 0.2659, 0.5843, 0.0879], ["H", "2i", 0.3503, 0.8081, 0.3973], ["H", "2i", 0.3471, 0.2068, 0.4592], ["H", "2i", 0.4619, 0.3486, 0.0917], ["O", "2i", 0.3666, 0.6035, 0.2579], ["O", "2i", 0.4071, 0.3505, 0.5949], ["N", "2i", 0.0388, 0.0932, 0.3409], ["N", "2i", 0.2517, 0.9027, 0.4187], ["S", "2i", 0.3073, 0.9865, 0.1598], ["Br", "2i", 0.1652, 0.224, 0.9497]], "relaxed_in": "r²SCAN+rVV10", "starting_structure": "a measured one from the Crystallography Open Database"}, "values": {"mean_charges_e": {"C": 0.29, "H": 0.13, "O": -1.16, "N": -1.3, "S": 0.25, "Br": -0.03}, "charges_of_unlike_sites_e": {"C1": 0.52, "C2": -0.28, "C3": 0.02, "C4": 1.08, "C5": -0.02, "C6": 0.44, "C7": -0.01, "C8": 0.45, "C9": 0.53, "C10": -0.02, "C11": 0.53, "H1": 0.04, "H2": 0.05, "H3": 0.03, "H4": 0.5, "H5": 0.04, "H6": 0.06, "H7": 0.04, "H8": 0.06, "H9": 0.49, "H10": 0.08, "H11": 0.06}, "mean_basin_volumes_Å3": {"C": 9.4, "H": 5.8, "O": 13.3, "N": 16.7, "S": 25.7, "Br": 36.6}}, "ground_state": {"method": "r²SCAN+rVV10", "program": "our DFT code", "energy_above_hull_meV_per_atom": 298, "magnetic_order": "none"}, "notes_on_the_results": {"notes": ["The basins leave out 4% of the cell, where the density is under 0.001 electrons per bohr³."]}, "run_times": {"this_property": ["Our DFT code, r²SCAN+rVV10 single point with Bader charges (56 atoms, 72 k-points): 27 s on 16 vCPUs (AMD EPYC)."]}}